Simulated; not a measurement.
{"formula": "Sc2InIO8", "space_group": "Cmmm", "property": "effective masses", "method": {"name": "r²SCAN without spin–orbit coupling or phonons, as the bare bands' conductivity masses, averaged over each edge's carriers at 300 K", "program": "The DFT code and BoltzTraP2 26.3.1", "known_error": "In our tests against HSE06 with spin–orbit coupling, r²SCAN's mean masses were 8% off for the electrons of 12 semiconductors and 13% off for the holes of nine, which were mostly too light."}, "notes": ["A carrier's mass is the harmonic mean over directions.", "The distance to the next band is the least at one k-point, among the states within 0.1 eV of the edge.", "The remaining notes are on the crystal's structure and ground state.", "The gap of an oxide of Zn, Cd, In or tetravalent Sn in r²SCAN is often half the real one."], "structure": {"cell": {"a": 6.625, "b": 6.818, "c": 6.439}, "sites": [["Sc", "4k", 0, 0, 0.2432], ["In", "2b", 0.5, 0, 0], ["I", "2c", 0.5, 0, 0.5], ["O", "4g", 0.1912, 0, 0], ["O", "4h", 0.2168, 0, 0.5], ["O", "8n", 0, 0.3119, 0.2854]], "relaxed_in": "r²SCAN", "starting_structure": "a calculated one from the Alexandria database"}, "values": {"electron_mass_mₑ": 0.56, "electron_masses_by_direction_mₑ": {"along a": 0.47, "along b": 0.54, "along c": 0.72}, "electron_density_of_states_mass_mₑ": 0.69, "effective_density_of_conduction_states_at_300_K_per_cm3": 1.4e+19, "conduction_bottom_at": "Γ", "distance_to_the_next_conduction_band_eV": 2.78, "hole_mass_mₑ": 2.0, "hole_masses_by_direction_mₑ": {"along b": 1.9, "along a": 1.9, "along c": 2.3}, "hole_density_of_states_mass_mₑ": 1.9, "effective_density_of_valence_states_at_300_K_per_cm3": 6.7e+19, "valence_top_at": "Γ", "distance_to_the_next_valence_band_eV": 0.69}, "ground_state": {"method": "r²SCAN", "program": "dft", "energy_above_hull_meV_per_atom": 0, "magnetic_order": "none"}, "run_times": {"this_property": ["r²SCAN single point with band energies, 2 runs (12 atoms, 72 k-points): 12 s (bands at 27 k-points) and 23 s (bands at 80 k-points) on 4 vCPUs (Intel Xeon).", "r²SCAN single point with band energies, 4 runs (12 atoms, 72 k-points): from 8 s (bands at 227 k-points) to 16 s (bands at 320 k-points) on 16 vCPUs, summing to 49 s.", "BoltzTraP2, band interpolation and Boltzmann transport (12 atoms, 3 bands, 477 irreducible k-points): 19 s on 4 vCPUs (Intel Xeon).", "Together these used 17 vCPU-minutes."]}}